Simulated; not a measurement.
{"formula": "Cr2VS4", "space_group": "Cm", "property": "magnetic ordering temperature, exchange couplings and magnons", "method": {"name": "r²SCAN linear response, with a classical Monte Carlo", "program": "The DFT code and UppASD 6.0.2"}, "notes": ["These values belong to the calculated collinear order, which may well not be the real one, and another order would have others.", "The spins are turned slightly, with all the electrons free to relax, and the energy is mapped on E = −Σ J e·e over pairs of unit vectors, so a positive J favours parallel spins.", "The model leaves out anisotropy, which can hold a collinear order against a small gain.", "The Curie–Weiss temperature is much rougher than an ordering temperature, and can have the wrong sign where couplings compete.", "A coupling's neighbours are the number of such pairs that an atom of its first site has, on average.", "An element's sites are numbered as they come in the structure.", "The remaining notes are on the crystal's structure and ground state.", "r²SCAN can choose the wrong magnetic order, or give one to a crystal that really has none."], "caution": "Some of these results are doubtful; see the notes after them.", "values": {"neel_temperature_K": null, "mean_field_temperature_K": null, "curie_weiss_temperature_K": -104, "model_keeps_the_order": false, "magnon_bandwidth_meV": null, "mean_spins_with_what_they_induce_μB": {"Cr1": 2.76, "Cr2": 2.87, "V": 2.31}, "chief_couplings": [{"pair": "Cr2–V", "distance_Å": 2.86, "neighbours": 1, "spins": "opposed", "J_meV": -58.0}, {"pair": "Cr2–V", "distance_Å": 4.46, "neighbours": 1, "spins": "parallel", "J_meV": 17.0}, {"pair": "Cr2–V", "distance_Å": 4.46, "neighbours": 1, "spins": "parallel", "J_meV": 12.0}, {"pair": "Cr2–V", "distance_Å": 4.49, "neighbours": 2, "spins": "half opposed", "J_meV": 9.9}, {"pair": "Cr1–Cr2", "distance_Å": 2.96, "neighbours": 1, "spins": "opposed", "J_meV": -0.7}, {"pair": "Cr1–Cr2", "distance_Å": 4.32, "neighbours": 1, "spins": "parallel", "J_meV": 7.9}, {"pair": "Cr1–Cr2", "distance_Å": 4.32, "neighbours": 1, "spins": "opposed", "J_meV": 5.9}, {"pair": "Cr1–V", "distance_Å": 3.27, "neighbours": 1, "spins": "opposed", "J_meV": -39.9}, {"pair": "Cr1–V", "distance_Å": 3.27, "neighbours": 1, "spins": "parallel", "J_meV": -1.1}, {"pair": "Cr1–V", "distance_Å": 3.71, "neighbours": 1, "spins": "opposed", "J_meV": -7.9}, {"pair": "Cr1–V", "distance_Å": 3.71, "neighbours": 1, "spins": "parallel", "J_meV": 1.2}, {"pair": "Cr1–Cr1", "distance_Å": 3.42, "neighbours": 2, "spins": "opposed", "J_meV": -3.9}, {"pair": "Cr2–Cr2", "distance_Å": 3.42, "neighbours": 2, "spins": "opposed", "J_meV": -0.22}, {"pair": "V–V", "distance_Å": 3.42, "neighbours": 2, "spins": "opposed", "J_meV": -28.7}]}, "structure": {"cell": {"a": 12.637, "b": 3.417, "c": 6.069, "beta": 117.85}, "sites": [["Cr", "2a", 0, 0, 0], ["Cr", "2a", 0.2648, 0, 0.2825], ["V", "2a", 0.5204, 0, 0.5614], ["S", "2a", 0.1377, 0, 0.8425], ["S", "2a", 0.3807, 0, 0.7339], ["S", "2a", 0.6302, 0, 0.3092], ["S", "2a", 0.8897, 0, 0.2449]], "relaxed_in": "r²SCAN", "starting_structure": "a calculated one from the Materials Project"}, "ground_state": {"method": "r²SCAN", "program": "dft", "energy_above_hull_meV_per_atom": null, "magnetic_order": "antiferromagnetic"}, "notes_on_the_results": {"notes": ["In this calculation it is an insulator, with a gap of 0.39 eV. That is judged on a k-mesh, between whose points so narrow a gap may close.", "All of one atom's couplings add up to: Cr1 +63.7, Cr2 +99.8, V +216 meV. In such a sum each counts as positive where it favours this order. The model fades them out between 7 and 14 Å, and each sum is of the faded ones, though the chief couplings are given whole. Pairs that the crystal's symmetry relates have different couplings in this order, which no Heisenberg model on a rigid lattice would give. One cause may be that the order strains the cell, so that the pairs' lengths differ from those listed by up to 0.08 Å. The couplings are therefore averaged for all but the magnons, and then add up to: Cr1 +12.2, Cr2 +88.6, V +162 meV. In the model, parallel spins lie 61 meV per spin above this order, with the structure held.", "Cooled in UppASD, the model ends in a spiral or canted state, 4.0 meV per spin below this order. That gain is 8.4% of the cooled state's energy. In that state the Cr1–V pairs at 3.27 Å that are parallel in this order have a mean cosine of −0.40, and the Cr2–V pairs at 4.49 Å that are opposed in this order have a mean cosine of +0.49.", "In a classical Monte Carlo (UppASD) the cooled state orders at 124 K, against 498 K in mean field. Since that state isn't the collinear order that was calculated, neither of its temperatures is given as a value. Couplings from small turns may not hold so far from the calculated order, so they suggest only that turning some spins would lower it.", "The response is on a k-mesh of 140 points, with a smearing of 0.05 eV.", "With the same couplings, quantum spins that all had one S would have mean-field and Curie–Weiss temperatures (S + 1)/S times as large as these classical ones. But the model's moments differ in size, and if the real spins do too, no such factor holds.", "For Cr, Mn, Fe and Ni, r²SCAN's couplings are usually too strong (judging by Alaei et al., arXiv:2504.15764). Classical spins order too low, which partly hides that in the temperature.", "The remaining notes are on the crystal's structure and ground state.", "The energy above the hull isn't given, since it didn't pass our checks.", "In its magnetic order, a distortion strains the crystal by up to 0.4% and shifts atoms by up to 0.07 Å, which is averaged out in the structure that is given.", "Without a U, the gap in r²SCAN of a compound with moments on an open d shell can be several times too narrow."]}, "run_times": {"this_property": ["r²SCAN single point (14 atoms, 64 k-points, spin-polarised, light settings): 10 s on 16 vCPUs (AMD EPYC).", "r²SCAN single point with exchange couplings (14 atoms, 140 k-points, spin-polarised): 3.7 min on 16 vCPUs (Intel Xeon).", "UppASD, classical Heisenberg Monte Carlo temperature scan with the model's ground state and spin waves (6 spins and 894 couplings per cell, supercells of some thousands of spins): 5.6 min on 2 vCPUs (AMD EPYC).", "Together these used 74 vCPU-minutes."]}}